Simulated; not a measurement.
{"formula": "BaCuTe2O7", "space_group": "Ama2", "property": "Raman spectrum", "method": {"name": "harmonic modes at Γ, from force constants by displacements in r²SCAN", "program": "The DFT code, with our own scripts for the modes and their symmetries", "known_error": "In our tests on 11 magnets with a gap, ten of them with a U, half of 62 measured Raman lines were met within 1.2%, and nine in ten within 3.8%."}, "notes": ["Only a few kinds of bond are examined in naming a mode's motion, so it may also stretch others.", "At third order the DFT code takes a magnet only in a GGA without a U, whose gap is usually far too narrow, and the response may then be several times too large.", "The magnetic order has less symmetry than the atoms, and the modes are averaged over its domains, so any splitting that it causes is left out.", "Scattering by magnons is left out.", "The values leave out spin–orbit coupling.", "The remaining notes are on the crystal's structure and ground state.", "r²SCAN can choose the wrong magnetic order, or give one to a crystal that really has none."], "caution": "The crystal's structure or ground state is in some doubt; see the notes after the results.", "structure": {"cell": {"a": 5.492, "b": 15.6, "c": 7.226}, "sites": [["Ba", "4b", 0.25, 0.2094, 0], ["Cu", "4b", 0.25, 0.1317, 0.4908], ["Te", "4b", 0.25, 0.4224, 0.7407], ["Te", "4b", 0.25, 0.4289, 0.2448], ["O", "4a", 0, 0, 0.1331], ["O", "4b", 0.25, 0.3665, 0.4991], ["O", "4b", 0.25, 0.4811, 0.9738], ["O", "8c", 0.0023, 0.3435, 0.8109], ["O", "8c", 0.0073, 0.1449, 0.6879]], "relaxed_in": "r²SCAN", "starting_structure": "a measured one from the Crystallography Open Database"}, "values": {"lines_allowed_by_symmetry": 63, "strongest_line_cm-1": null, "strongest_line_percent_of_area": null, "strongest_line_efficiency_1e-9_per_cm_per_sr": null, "total_efficiency_1e-9_per_cm_per_sr": null, "lines": [{"frequency_cm-1": 58, "symmetry": "B2", "kinetic_energy_and_motion": "Te 63%"}, {"frequency_cm-1": 65, "symmetry": "B1", "kinetic_energy_and_motion": "O 71%, Ba 20%"}, {"frequency_cm-1": 87, "symmetry": "A1", "kinetic_energy_and_motion": "Ba 87%"}, {"frequency_cm-1": 87, "symmetry": "A2", "kinetic_energy_and_motion": "Ba 73%, Te 18%"}, {"frequency_cm-1": 101, "symmetry": "A1", "kinetic_energy_and_motion": "Ba 61%, Te 29%"}, {"frequency_cm-1": 102, "symmetry": "B2", "kinetic_energy_and_motion": "Ba 50%, Te 40%"}, {"frequency_cm-1": 103, "symmetry": "A2", "kinetic_energy_and_motion": "Te 35%, Ba 26%, Cu 22%"}, {"frequency_cm-1": 105, "symmetry": "B1", "kinetic_energy_and_motion": "Ba 52%, O 23%, Te 15%"}, {"frequency_cm-1": 116, "symmetry": "A1", "kinetic_energy_and_motion": "Te 46%, Cu 26%"}, {"frequency_cm-1": 117, "symmetry": "B2", "kinetic_energy_and_motion": "Ba 75%"}, {"frequency_cm-1": 118, "symmetry": "B1", "kinetic_energy_and_motion": "O 87%"}, {"frequency_cm-1": 120, "symmetry": "A2", "kinetic_energy_and_motion": "O 79%, Te 18%"}, {"frequency_cm-1": 125, "symmetry": "B2", "kinetic_energy_and_motion": "Te 55%, Ba 25%"}, {"frequency_cm-1": 129, "symmetry": "B1", "kinetic_energy_and_motion": "Te 68%, O 25%"}, {"frequency_cm-1": 132, "symmetry": "A1", "kinetic_energy_and_motion": "Te 41%, Cu 39%"}, {"frequency_cm-1": 153, "symmetry": "B2", "kinetic_energy_and_motion": "Cu 82%"}, {"frequency_cm-1": 166, "symmetry": "A2", "kinetic_energy_and_motion": "O 44%, Te 44%"}, {"frequency_cm-1": 179, "symmetry": "A1", "kinetic_energy_and_motion": "Te 53%, Cu 25%, O 21%"}, {"frequency_cm-1": 191, "symmetry": "B2", "kinetic_energy_and_motion": "Cu 49%, O 25%, Te 18%"}, {"frequency_cm-1": 198, "symmetry": "A1", "kinetic_energy_and_motion": "Cu 44%, Te 27%, O 26%"}, {"frequency_cm-1": 213, "symmetry": "B1", "kinetic_energy_and_motion": "O 92%"}, {"frequency_cm-1": 221, "symmetry": "A1", "kinetic_energy_and_motion": "Te 58%, O 29%"}, {"frequency_cm-1": 246, "symmetry": "A2", "kinetic_energy_and_motion": "O 87%"}, {"frequency_cm-1": 250, "symmetry": "B2", "kinetic_energy_and_motion": "Te 71%, O 22%"}, {"frequency_cm-1": 257, "symmetry": "B1", "kinetic_energy_and_motion": "O 81%, Cu 18%"}, {"frequency_cm-1": 264, "symmetry": "A2", "kinetic_energy_and_motion": "O 48%, Cu 28%, Te 23%"}, {"frequency_cm-1": 288, "symmetry": "B1", "kinetic_energy_and_motion": "O 60%, Te 31%"}, {"frequency_cm-1": 295, "symmetry": "B2", "kinetic_energy_and_motion": "O 80%, Te 18%"}, {"frequency_cm-1": 309, "symmetry": "B1", "kinetic_energy_and_motion": "O 69%, Cu 29%"}, {"frequency_cm-1": 320, "symmetry": "A2", "kinetic_energy_and_motion": "O 75%, Cu 18%"}, {"frequency_cm-1": 321, "symmetry": "A1", "kinetic_energy_and_motion": "O 83%"}, {"frequency_cm-1": 321, "symmetry": "B2", "kinetic_energy_and_motion": "O 89%"}, {"frequency_cm-1": 340, "symmetry": "A1", "kinetic_energy_and_motion": "O 94%"}, {"frequency_cm-1": 356, "symmetry": "A2", "kinetic_energy_and_motion": "O 98%"}, {"frequency_cm-1": 360, "symmetry": "B2", "kinetic_energy_and_motion": "O 97%"}, {"frequency_cm-1": 368, "symmetry": "B1", "kinetic_energy_and_motion": "O 99%"}, {"frequency_cm-1": 379, "symmetry": "A1", "kinetic_energy_and_motion": "O 89%"}, {"frequency_cm-1": 389, "symmetry": "B2", "kinetic_energy_and_motion": "O 79%"}, {"frequency_cm-1": 392, "symmetry": "A2", "kinetic_energy_and_motion": "O 79%, Te 20%"}, {"frequency_cm-1": 401, "symmetry": "A1", "kinetic_energy_and_motion": "O 71%, Te 15%"}, {"frequency_cm-1": 403, "symmetry": "A2", "kinetic_energy_and_motion": "O 91%"}, {"frequency_cm-1": 428, "symmetry": "B2", "kinetic_energy_and_motion": "O 94%"}, {"frequency_cm-1": 442, "symmetry": "B2", "kinetic_energy_and_motion": "O 79%"}, {"frequency_cm-1": 449, "symmetry": "B1", "kinetic_energy_and_motion": "O 90%"}, {"frequency_cm-1": 453, "symmetry": "A1", "kinetic_energy_and_motion": "O 84%"}, {"frequency_cm-1": 469, "symmetry": "A1", "kinetic_energy_and_motion": "O 87%"}, {"frequency_cm-1": 470, "symmetry": "A2", "kinetic_energy_and_motion": "O 94%"}, {"frequency_cm-1": 504, "symmetry": "B2", "kinetic_energy_and_motion": "O 91%"}, {"frequency_cm-1": 534, "symmetry": "A1", "kinetic_energy_and_motion": "O 86%"}, {"frequency_cm-1": 556, "symmetry": "B1", "kinetic_energy_and_motion": "O 100%; stretches Te–O"}, {"frequency_cm-1": 583, "symmetry": "B2", "kinetic_energy_and_motion": "O 90%; stretches Te–O"}, {"frequency_cm-1": 591, "symmetry": "A1", "kinetic_energy_and_motion": "O 93%; stretches Te–O"}, {"frequency_cm-1": 603, "symmetry": "B2", "kinetic_energy_and_motion": "O 98%; stretches Te–O"}, {"frequency_cm-1": 621, "symmetry": "A2", "kinetic_energy_and_motion": "O 92%; stretches Te–O"}, {"frequency_cm-1": 623, "symmetry": "A1", "kinetic_energy_and_motion": "O 96%; stretches Te–O"}, {"frequency_cm-1": 629, "symmetry": "B1", "kinetic_energy_and_motion": "O 92%; stretches Te–O"}, {"frequency_cm-1": 673, "symmetry": "B2", "kinetic_energy_and_motion": "O 94%; stretches Te–O"}, {"frequency_cm-1": 677, "symmetry": "B1", "kinetic_energy_and_motion": "O 89%; stretches Te–O"}, {"frequency_cm-1": 678, "symmetry": "A2", "kinetic_energy_and_motion": "O 89%; stretches Te–O"}, {"frequency_cm-1": 723, "symmetry": "B2", "kinetic_energy_and_motion": "O 99%; stretches Te–O"}, {"frequency_cm-1": 725, "symmetry": "A1", "kinetic_energy_and_motion": "O 95%; stretches Te–O"}, {"frequency_cm-1": 772, "symmetry": "B2", "kinetic_energy_and_motion": "O 94%; stretches Te–O"}, {"frequency_cm-1": 777, "symmetry": "A1", "kinetic_energy_and_motion": "O 93%; stretches Te–O"}], "optical_modes_by_where_symmetry_allows_them": {"Raman": "13A2", "Raman and infrared": "18A1 + 13B1 + 19B2"}}, "ground_state": {"method": "r²SCAN", "program": "dft", "energy_above_hull_meV_per_atom": 0, "magnetic_order": "antiferromagnetic"}, "notes_on_the_results": {"notes": ["The run for the Raman lines' strengths gave no result.", "A separate calculation of its harmonic spectrum, by frozen waves, found no imaginary mode at its own wavevectors.", "The remaining notes are on the crystal's structure and ground state.", "Without a U, the gap in r²SCAN of a compound with moments on an open d shell can be several times too narrow."]}, "run_times": {"this_property": ["r²SCAN finite-difference Γ-point phonons with their ground state (44 atoms, 24 k-points, spin-polarised): 3.6 h on 16 vCPUs (AMD EPYC).", "PBEsol single point (44 atoms, 24 k-points, spin-polarised): 15 s on 16 vCPUs (AMD EPYC).", "PBEsol DFPT Raman tensors and χ⁽²⁾ with their ground state, stopped by an error (44 atoms, 48 k-points, spin-polarised): 62 min on 16 vCPUs (AMD EPYC).", "Together these used 74 vCPU-hours."]}}